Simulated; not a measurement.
{"formula": "Ca6PN2I3", "space_group": "C2/m", "property": "effective masses", "method": {"name": "r²SCAN+rVV10 without spin–orbit coupling or phonons, as the bare bands' conductivity masses, averaged over each edge's carriers at 300 K", "program": "The DFT code and BoltzTraP2 26.3.1", "known_error": "We have no test on bands as narrow as its holes', whose masses depend strongly on the functional, and whose real carriers often hop as small polarons, while in our tests the electrons' masses of 12 semiconductors were 8% off HSE06's."}, "notes": ["A carrier's mass is the harmonic mean over directions.", "The distance to the next band is the least at one k-point, among the states within 0.1 eV of the edge.", "Spin–orbit coupling on its heavy atoms can change the masses markedly.", "Coordinates of k are in the reciprocal axes of the conventional cell.", "The remaining notes are on the crystal's structure and ground state.", "The gap in r²SCAN+rVV10 is typically 20 to 30% too narrow, by our tests."], "caution": "Some of these results are doubtful; see the notes after them.", "structure": {"cell": {"a": 6.823, "b": 11.815, "c": 7.658, "beta": 107.27}, "sites": [["Ca", "4i", 0.3079, 0, 0.8287], ["Ca", "8j", 0.24, 0.1827, 0.1726], ["P", "2a", 0, 0, 0], ["N", "4g", 0, 0.3334, 0], ["I", "2d", 0, 0.5, 0.5], ["I", "4h", 0, 0.1629, 0.5]], "relaxed_in": "r²SCAN+rVV10", "starting_structure": "a calculated one from the Alexandria database"}, "values": {"electron_mass_mₑ": 0.61, "electron_masses_by_direction_mₑ": {"at 18° from a": 0.55, "at 18° from the normal to the ab plane": 0.63, "along b": 0.64}, "electron_density_of_states_mass_mₑ": 1.4, "effective_density_of_conduction_states_at_300_K_per_cm3": 4.3e+19, "conduction_bottom_at": "zone-boundary point k = (0.5, 0.5, −0.5)", "distance_to_the_next_conduction_band_eV": 0.31, "hole_mass_mₑ": 11, "hole_masses_by_direction_mₑ": {"at 18° from c": 8.6, "along b": 12, "at 18° from the normal to the bc plane": 12}, "hole_density_of_states_mass_mₑ": 14, "effective_density_of_valence_states_at_300_K_per_cm3": 1.3e+21, "valence_top_at": "zone-boundary point k = (0, 1, 0)", "distance_to_the_next_valence_band_eV": 0.0}, "ground_state": {"method": "r²SCAN+rVV10", "program": "dft", "energy_above_hull_meV_per_atom": 23, "magnetic_order": "none"}, "notes_on_the_results": {"notes": ["The conduction band comes within 0.02 eV of its bottom at the zone-boundary point k = (0, 1, 0) too.", "With spin–orbit coupling the valence top is at Γ, so the holes' masses may differ from these."]}, "run_times": {"this_property": ["r²SCAN+rVV10 single point with band energies, 5 runs (12 atoms, 32 k-points): from 9 s (bands at 55 k-points) to 30 s (bands at 320 k-points) on 16 vCPUs, summing to 84 s.", "r²SCAN+rVV10 single point with band energies (12 atoms, 32 k-points, bands at 30 k-points): 10 s on 4 vCPUs (AMD EPYC).", "BoltzTraP2, band interpolation and Boltzmann transport (12 atoms, 7 bands, 595 irreducible k-points): 39 s on 4 vCPUs (AMD EPYC).", "Together these used 26 vCPU-minutes."]}}